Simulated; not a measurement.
{"material": "amorphous SiO₂/largely crystalline HfO₂ with an oxide layer of 50% Ba and 50% La, at 3.6×10¹⁴ cations/cm²", "family": "thinner and thicker dipole layers between amorphous silica and largely crystalline hafnia", "design": {"dopant": "La", "codopant": "Ba", "share": 50, "cations": 4}, "added_cations_1e14_per_cm2": {"Ba": 1.81, "La": 1.81}, "method": "Learned potentials made this structure. NEP89 quenched the two films, and PET-MAD relaxed them, and then, with every mass set to 25 u, melted the middle of the stack at 5000 K, held it at 3200 K for 4.5 ps, cooled it to 1400 K in 9 ps and then to 100 K, and relaxed it. r²SCAN at 500 eV (PAW, Γ point, dipole correction) then relaxed it for up to 12 steps, towards 0.12 eV/Å. Atoms tagged 0 stayed where the potentials put them, and those tagged 2 moved as one body. The undoped stacks' and crystalline oxides' values were calculated beforehand in the DFT code, with the same PAW files. A threshold shift is the vacuum step of a blank, which is the same stack with a layer of HfO₂, less this stack's. The blank's layer has as many cations as this one. What HSE06 adds to the blank is taken from a blank with eight. No cell was tested for whether bonds still join the silica to the hafnia.", "check_against_measurements": "At this dose the method failed its check. With La, Al and Y, mean shifts from the blank were 0.165 V off, where predicting no shift gives 0.166, though the three came out in the measured order. From the stack with no layer, which wasn't the check's zero, they were 0.05 V off. The measured values were interpolated or scaled from other doses, and the other elements and quantities are unchecked at this one. No measured shift was compared for Ba. Measured with La alone, in other stacks: −55 mV for each 10¹⁴/cm² (Suarez-Segovia et al., IEEE Electron Device Letters), and −0.35 V from a cap of unknown dose (Sato et al., VLSI Symposium 2008).", "limits": "There is no silicon channel, gate metal or fixed charge, and the layer was put at the interface by hand. The potentials have no explicit long-range electrostatics. PET-MAD's energies favour large dipoles more than r²SCAN's do, so it probably exaggerates differences between layers. The slab's free faces can set its gap. The melt's height is fixed by an assumed volume for each oxide, which the added thickness mostly repeats.", "note": "This is one small glass. Its step scatters from glass to glass by 0.6 to 1.2 V, depending on the layer, so only the mean of many is a prediction. A state's shares are as the DFT code divides it among the atoms, and another division would give other shares.", "zero_of_the_shifts": "The blank only adds HfO₂ to HfO₂, which should shift nothing, yet its vacuum step lies 0.21 ± 0.05 V from that of the stack with no layer, for an unknown cause. So the zero of these shifts is unsure by about that much, and those from the blank were mostly more negative than the measured ones.", "threshold_shift_of_all_cells_V": {"mean": -0.642, "standard_error": 0.069, "cells": 128, "mean_from_the_stack_with_no_layer": -0.429}, "r2SCAN": {"vacuum_step_hafnia_less_silica_eV": -1.122, "slab_gap_eV": 4.141, "highest_filled_state_shares": {"O": 0.93, "Si": 0.03, "Hf": 0.01, "Ba": 0.03, "La": 0.0}, "lowest_empty_state_shares": {"O": 0.4, "Si": 0.0, "Hf": 0.59, "Ba": 0.0, "La": 0.01}, "threshold_shift_V": -0.493, "largest_force_left_eV_per_angstrom": 0.101, "dopants": {"Ba": {"effective_coordination_number": 4.54, "oxygen_bond_angstrom": 2.619, "share_of_its_oxygens_on_Si": 0.67, "share_of_its_oxygens_on_Hf": 0.44}, "La": {"effective_coordination_number": 4.46, "oxygen_bond_angstrom": 2.364, "share_of_its_oxygens_on_Si": 0.7, "share_of_its_oxygens_on_Hf": 0.5}}, "Si_O_Si_bridges": 42, "oxygens_on_one_Si": 12, "O_O_bonds": 0}, "structure_from_the_learned_potentials": {"cell_angstrom": [10.5, 10.5, 28.0], "elements": "O O Si O O O O Si O O O Si O O O Si O Si Si O O O O O O O Si O Si Si O O O Si O O Si O Si O Si O O O O Si O O Si O Si O O O O Si O O Si O O Si Si O O Si Si O Si Si O O O O Hf O O O O O O O O O Hf Hf O Hf Hf O O Hf O Hf O O O Hf O Hf Hf O O O O O O Hf Hf O O O Hf Hf O O Hf O Hf O O Hf O O O Hf O O O O Hf Hf O Hf O O O Hf O O O O Hf Hf O O O Ba Ba O La O La", "tags": "100010011000011001001011001001101010111110011001111100111000010011110011221211122212221211122112112121212221221112121211222212211112221121112121111111111", "positions_angstrom": [[6.523, 9.03, 9.854], [10.329, 9.98, 5.404], [3.38, 1.358, 6.107], [6.757, 5.049, 8.301], [0.654, 9.294, 9.945], [6.169, 8.656, 5.604], [4.841, 9.188, 7.786], [3.873, 7.093, 10.75], [4.9, 6.094, 9.887], [3.032, 5.545, 5.178], [8.821, 7.913, 5.48], [7.364, 7.682, 6.147], [7.902, 3.769, 6.332], [8.78, 7.45, 10.077], [3.116, 2.252, 10.346], [0.332, 0.782, 6.222], [10.494, 8.426, 7.512], [4.164, 2.05, 9.137], [10.331, 9.633, 8.601], [9.469, 2.91, 8.328], [9.161, 3.993, 10.757], [4.723, 3.605, 8.928], [8.177, 7.082, 13.655], [5.02, 0.698, 9.577], [10.488, 4.592, 6.624], [1.016, 7.548, 5.213], [10.219, 3.425, 9.643], [3.54, 8.05, 5.841], [9.413, 3.357, 6.767], [7.94, 8.679, 13.944], [7.684, 1.754, 11.41], [0.295, 0.471, 7.826], [0.564, 2.288, 10.382], [10.304, 8.426, 5.882], [0.797, 8.506, 12.385], [1.853, 0.997, 5.786], [0.593, 9.807, 11.515], [7.393, 9.734, 12.77], [1.871, 1.979, 11.308], [1.938, 1.853, 15.264], [8.284, 0.568, 12.372], [9.912, 2.078, 5.9], [6.963, 6.157, 5.843], [6.536, 4.134, 10.796], [0.706, 4.664, 9.122], [3.625, 4.202, 5.945], [1.872, 6.428, 7.344], [1.785, 0.396, 11.717], [7.885, 8.443, 9.193], [4.015, 8.702, 10.22], [5.713, 4.758, 9.518], [9.69, 0.08, 11.774], [3.558, 1.579, 7.714], [3.666, 2.724, 5.255], [3.908, 1.513, 13.392], [5.083, 9.56, 9.34], [1.798, 2.862, 12.66], [4.324, 0.111, 5.64], [2.386, 6.914, 5.86], [5.187, 4.408, 6.312], [7.48, 7.823, 7.746], [8.122, 2.797, 14.409], [4.714, 9.126, 6.185], [2.556, 3.998, 7.168], [9.503, 3.127, 15.207], [7.787, 3.404, 11.499], [2.793, 2.463, 13.958], [8.554, 1.315, 13.797], [6.7, 4.818, 6.689], [1.29, 4.928, 7.58], [7.892, 3.754, 13.083], [8.766, 9.808, 8.929], [6.428, 5.816, 22.757], [1.178, 8.57, 20.996], [2.933, 3.172, 16.702], [1.17, 5.842, 20.805], [1.405, 9.782, 17.004], [8.178, 2.886, 17.786], [7.743, 7.497, 17.458], [4.682, 8.572, 20.985], [4.681, 0.596, 20.8], [6.428, 0.566, 22.752], [6.624, 5.244, 15.851], [2.926, 5.817, 22.751], [9.931, 9.69, 21.294], [8.176, 1.852, 22.389], [5.065, 7.645, 17.744], [8.177, 7.101, 22.387], [1.19, 0.409, 18.669], [4.686, 2.188, 16.891], [2.93, 4.743, 19.273], [4.678, 1.854, 22.383], [4.677, 3.32, 20.994], [4.533, 0.924, 18.587], [6.441, 5.017, 18.879], [9.928, 8.254, 22.821], [2.632, 7.003, 18.073], [8.088, 0.974, 18.681], [6.426, 8.257, 22.809], [4.547, 5.92, 18.631], [4.678, 7.106, 22.378], [4.383, 4.663, 17.092], [6.426, 3.007, 22.818], [3.263, 3.823, 14.732], [1.174, 3.317, 20.994], [9.925, 5.812, 22.757], [8.184, 8.566, 20.996], [8.562, 6.152, 18.737], [9.923, 4.436, 21.287], [9.925, 3.005, 22.814], [4.716, 10.11, 17.038], [9.924, 4.534, 19.12], [6.246, 3.454, 17.149], [2.924, 4.438, 21.287], [6.523, 9.955, 19.095], [2.931, 8.256, 22.808], [3.181, 8.697, 17.107], [9.931, 0.564, 22.766], [9.929, 3.576, 17.122], [1.318, 4.402, 17.159], [2.925, 3.006, 22.814], [2.931, 9.689, 21.283], [8.184, 0.591, 20.809], [4.679, 5.841, 20.801], [10.198, 7.131, 18.913], [1.176, 1.853, 22.386], [2.932, 0.565, 22.75], [2.679, 1.865, 18.365], [3.36, 8.207, 15.282], [6.218, 2.018, 18.832], [7.948, 6.544, 15.645], [6.428, 4.438, 21.288], [8.174, 3.313, 20.994], [1.175, 7.103, 22.385], [9.832, 10.269, 19.212], [0.037, 1.693, 17.545], [8.175, 5.841, 20.805], [1.212, 5.794, 18.717], [6.867, 2.698, 15.363], [2.997, 9.883, 19.145], [1.173, 0.594, 20.805], [9.294, 9.204, 14.602], [6.434, 9.689, 21.283], [6.508, 9.115, 17.208], [4.317, 7.128, 12.276], [6.784, 8.477, 15.152], [9.21, 5.508, 16.803], [4.479, 6.018, 14.497], [4.098, 9.59, 13.223], [7.986, 0.019, 16.963], [0.215, 6.724, 11.04], [2.344, 6.64, 10.514], [10.369, 0.409, 15.517]]}, "structure_after_r2SCAN": {"cell_angstrom": [10.5, 10.5, 28.0], "elements": "O O Si O O O O Si O O O Si O O O Si O Si Si O O O O O O O Si O Si Si O O O Si O O Si O Si O Si O O O O Si O O Si O Si O O O O Si O O Si O O Si Si O O Si Si O Si Si O O O O Hf O O O O O O O O O Hf Hf O Hf Hf O O Hf O Hf O O O Hf O Hf Hf O O O O O O Hf Hf O O O Hf Hf O O Hf O Hf O O Hf O O O Hf O O O O Hf Hf O Hf O O O Hf O O O O Hf Hf O O O Ba Ba O La O La", "tags": "100010011000011001001011001001101010111110011001111100111000010011110011221211122212221211122112112121212221221112121211222212211112221121112121111111111", "positions_angstrom": [[6.503, 9.051, 9.849], [10.329, 9.98, 5.404], [3.38, 1.358, 6.107], [6.757, 5.049, 8.301], [0.691, 9.355, 9.93], [6.169, 8.656, 5.604], [4.841, 9.188, 7.786], [3.849, 7.164, 10.708], [4.814, 6.152, 9.781], [3.032, 5.545, 5.178], [8.821, 7.913, 5.48], [7.364, 7.682, 6.147], [7.902, 3.769, 6.332], [8.75, 7.47, 10.084], [3.071, 2.282, 10.313], [0.332, 0.782, 6.222], [10.494, 8.426, 7.512], [4.145, 2.069, 9.135], [10.331, 9.633, 8.601], [9.469, 2.91, 8.328], [9.149, 4.199, 10.642], [4.723, 3.605, 8.928], [8.321, 7.428, 13.487], [5.012, 0.726, 9.589], [10.488, 4.592, 6.624], [1.016, 7.548, 5.213], [10.213, 3.497, 9.622], [3.54, 8.05, 5.841], [9.413, 3.357, 6.767], [8.075, 9.015, 13.804], [7.735, 1.999, 11.317], [0.295, 0.471, 7.826], [0.518, 2.395, 10.447], [10.304, 8.426, 5.882], [0.7, 8.595, 12.367], [1.853, 0.997, 5.786], [0.6, 9.897, 11.486], [7.449, 10.065, 12.676], [1.854, 2.068, 11.325], [2.089, 2.243, 15.277], [8.392, 0.848, 12.266], [9.912, 2.078, 5.9], [6.963, 6.157, 5.843], [6.488, 4.308, 10.8], [0.736, 4.688, 9.111], [3.625, 4.202, 5.945], [1.872, 6.428, 7.344], [1.789, 0.483, 11.755], [7.869, 8.457, 9.192], [3.96, 8.77, 10.169], [5.662, 4.821, 9.483], [9.722, 0.246, 11.626], [3.558, 1.579, 7.714], [3.666, 2.724, 5.255], [3.967, 1.738, 13.342], [5.071, 9.591, 9.322], [1.817, 3.003, 12.645], [4.324, 0.111, 5.64], [2.386, 6.914, 5.86], [5.187, 4.408, 6.312], [7.48, 7.823, 7.746], [8.312, 3.106, 14.296], [4.714, 9.126, 6.185], [2.556, 3.998, 7.168], [9.703, 3.475, 15.052], [7.802, 3.641, 11.426], [2.901, 2.741, 13.909], [8.743, 1.633, 13.655], [6.7, 4.818, 6.689], [1.29, 4.928, 7.58], [8.004, 4.047, 12.983], [8.764, 9.807, 8.923], [6.703, 6.338, 22.576], [1.453, 9.092, 20.815], [3.159, 3.622, 16.594], [1.445, 6.364, 20.624], [1.642, 10.221, 16.848], [8.43, 3.396, 17.654], [7.966, 7.923, 17.29], [4.957, 9.094, 20.803], [4.956, 1.118, 20.618], [6.704, 1.088, 22.571], [6.866, 5.602, 15.695], [3.201, 6.339, 22.569], [10.206, 10.212, 21.112], [8.452, 2.374, 22.208], [5.31, 8.108, 17.538], [8.452, 7.623, 22.205], [1.448, 0.858, 18.505], [4.908, 2.649, 16.772], [3.189, 5.229, 19.086], [4.953, 2.376, 22.202], [4.952, 3.842, 20.813], [4.793, 1.38, 18.417], [6.684, 5.485, 18.72], [10.203, 8.776, 22.64], [2.893, 7.47, 17.852], [8.398, 1.451, 18.494], [6.701, 8.779, 22.627], [4.807, 6.396, 18.447], [4.953, 7.628, 22.197], [4.623, 5.12, 16.925], [6.701, 3.529, 22.636], [3.423, 4.144, 14.567], [1.449, 3.839, 20.812], [10.2, 6.334, 22.576], [8.459, 9.088, 20.815], [8.838, 6.618, 18.559], [10.198, 4.958, 21.105], [10.2, 3.527, 22.633], [4.992, 10.575, 16.862], [10.204, 5.018, 18.935], [6.49, 3.888, 17.014], [3.2, 4.96, 21.105], [6.814, 10.407, 18.918], [3.206, 8.778, 22.626], [3.444, 9.174, 16.898], [10.206, 1.086, 22.584], [10.179, 4.018, 16.939], [1.552, 4.876, 16.975], [3.2, 3.528, 22.632], [3.206, 10.211, 21.101], [8.459, 1.113, 20.627], [4.954, 6.363, 20.62], [10.46, 7.609, 18.697], [1.451, 2.375, 22.204], [3.208, 1.087, 22.569], [2.903, 2.33, 18.229], [3.576, 8.676, 15.078], [6.501, 2.441, 18.656], [8.147, 6.934, 15.493], [6.703, 4.96, 21.107], [8.45, 3.835, 20.812], [1.45, 7.625, 22.204], [10.099, 10.689, 19.049], [0.185, 2.122, 17.466], [8.45, 6.363, 20.623], [1.478, 6.279, 18.529], [7.085, 3.004, 15.281], [3.274, 10.356, 18.966], [1.448, 1.116, 20.623], [9.423, 9.546, 14.462], [6.71, 10.211, 21.102], [6.768, 9.568, 17.049], [4.421, 7.263, 12.184], [6.936, 8.828, 15.011], [9.453, 5.941, 16.612], [4.627, 6.373, 14.444], [4.44, 9.88, 12.944], [8.27, 0.469, 16.78], [0.164, 6.774, 11.112], [2.32, 6.694, 10.573], [10.509, 0.747, 15.427]]}, "run_times": ["melt and quench of 2 cells with the learned potential PET-MAD, 64 runs (153 atoms): 1,863 to 4,908 s each on 4 vCPUs (AMD EPYC, Intel Xeon).", "r²SCAN relaxation, 128 runs (153 atoms): 119 to 816 s each on 16 vCPUs (AMD EPYC, Intel Xeon).", "HSE06 single point, 4 runs (153 atoms): 329 to 444 s each on 16 vCPUs (AMD EPYC)."]}